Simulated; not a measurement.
{"material": "amorphous SiO₂/largely crystalline HfO₂ with an oxide layer of 50% Nd and 50% W", "family": "dipole layers between amorphous silica and largely crystalline hafnia", "design": {"dopant": "W", "codopant": "Nd", "share": 50}, "added_cations_1e14_per_cm2": {"Nd": 3.63, "W": 3.63}, "method": "Learned potentials made this structure. NEP89 quenched the two films, and PET-MAD relaxed them, and then, with every mass set to 25 u, melted the middle of the stack at 5000 K, held it at 3200 K for 4.5 ps, cooled it to 1400 K in 9 ps and then to 100 K, and relaxed it. r²SCAN in our DFT code at 500 eV (PAW, Γ point, dipole correction) then relaxed it for up to 12 steps, towards 0.12 eV/Å. Atoms tagged 0 stayed where the potentials put them, and those tagged 2 moved as one body. The undoped stacks' and crystalline oxides' values were calculated beforehand in our DFT code, with the same PAW files. A threshold shift is the vacuum step of a blank, which is the same stack with a layer of HfO₂, less this stack's. The learned potential is poor for open 4f shells, so it melted La in place of Nd, and only the DFT relaxation tells the two apart. There Nd is trivalent, with its 4f electrons held in the core, so their levels are left out of the gap.", "check_against_measurements": "This method missed its check: for six elements, differences between mean shifts were 0.32 V off, where 0.25 was allowed and predicting no change gives 0.44. That supports a large change's direction, and not its size. The other quantities are unchecked. No measured shift was compared for Nd. No measured shift was compared for W.", "limits": "There is no silicon channel, gate metal or fixed charge, and the layer was put at the interface by hand. The potentials have no explicit long-range electrostatics. PET-MAD's energies favour large dipoles more than r²SCAN's do, so it probably exaggerates differences between layers. The slab's free faces can set its gap. The melt's height is fixed by an assumed volume for each oxide, which the added thickness mostly repeats.", "note": "This is one small glass. Its step scatters from glass to glass by 0.6 to 1.2 V, depending on the layer, so only the mean of many is a prediction. A state's shares are as our DFT code divides it among the atoms, and another division would give other shares.", "caution": "Some of these results are doubtful; see the notes after them.", "zero_of_the_shifts": "The blank only adds HfO₂ to HfO₂, which should shift nothing, yet its vacuum step lies 0.26 ± 0.05 V from that of the stack with no layer, for an unknown cause. So the zero of these shifts is unsure by about that much, and those from the blank were mostly more negative than the measured ones.", "threshold_shift_of_all_cells_V": {"mean": -0.322, "standard_error": 0.081, "cells": 128, "mean_from_the_stack_with_no_layer": -0.058}, "r2SCAN": {"vacuum_step_hafnia_less_silica_eV": -0.991, "slab_gap_eV": 3.018, "highest_filled_state_shares": {"O": 0.95, "Si": 0.0, "Hf": 0.04, "Nd": 0.0, "W": 0.0}, "lowest_empty_state_shares": {"O": 0.38, "Si": 0.0, "Hf": 0.03, "Nd": 0.01, "W": 0.58}, "threshold_shift_V": -0.154, "largest_force_left_eV_per_angstrom": 0.732, "dopants": {"Nd": {"effective_coordination_number": 4.84, "oxygen_bond_angstrom": 2.333, "share_of_its_oxygens_on_Si": 0.43, "share_of_its_oxygens_on_Hf": 0.38}, "W": {"effective_coordination_number": 4.23, "oxygen_bond_angstrom": 1.812, "share_of_its_oxygens_on_Si": 0.0, "share_of_its_oxygens_on_Hf": 0.44}}, "Si_O_Si_bridges": 42, "oxygens_on_one_Si": 12, "O_O_bonds": 0}, "structure_from_the_learned_potentials": {"cell_angstrom": [10.5, 10.5, 30.0], "elements": "O O O O O O O O O Si O O Si Si O Si Si Si O O O O O O O Si O O O O O Si O O O O O O O O O O Si Si Si O Si O O O Si O O O Si Si O O Si Si Si O Si O Si Si O O Si O Si Si O Hf O O Hf Hf Hf O O Hf Hf O O O O Hf O O O O Hf Hf Hf Hf Hf O O O O Hf Hf O O O Hf O Hf O O O Hf Hf O O Hf O O Hf O Hf O O O Hf Hf O O O O O O Hf O O O O O O O O O O O Nd W O W O O O Nd O W O Nd O W O O O O O O O O O Nd O", "tags": "01101110110101000101001000100111001000011100110111111101000100000100111121112212122111121122111111222112222212221121222222121221111122122212111111111111111111111111111111", "positions_angstrom": [[2.528, 2.356, 7.683], [2.447, 8.118, 10.852], [1.54, 10.051, 9.384], [9.384, 2.866, 5.41], [2.525, 2.362, 12.211], [0.314, 3.866, 11.791], [5.471, 3.833, 14.326], [5.701, 1.542, 8.068], [4.123, 2.141, 10.116], [1.462, 7.333, 9.825], [9.777, 0.232, 5.68], [1.269, 5.868, 10.472], [1.121, 2.605, 8.457], [5.356, 1.916, 17.672], [4.651, 5.591, 5.14], [5.046, 5.304, 8.294], [5.757, 1.38, 6.455], [10.42, 9.653, 9.441], [10.267, 6.33, 7.496], [9.79, 6.243, 12.197], [6.161, 8.542, 7.798], [0.676, 4.146, 8.3], [6.529, 8.224, 10.433], [8.3, 8.687, 6.128], [2.06, 7.514, 8.281], [2.782, 2.344, 6.064], [3.256, 0.042, 11.426], [6.246, 7.569, 5.355], [6.214, 5.723, 7.263], [3.428, 7.137, 17.616], [10.494, 8.068, 9.887], [10.356, 5.242, 11.082], [2.756, 3.814, 5.376], [6.211, 10.37, 5.981], [6.781, 2.031, 10.261], [10.495, 1.789, 7.615], [9.468, 9.701, 8.134], [2.093, 6.323, 5.971], [4.251, 1.66, 5.842], [4.233, 9.26, 9.341], [1.11, 2.176, 10.01], [9.566, 0.018, 10.47], [6.706, 8.83, 6.301], [8.045, 3.649, 5.996], [2.908, 9.559, 10.206], [5.252, 1.577, 12.377], [3.29, 5.213, 5.959], [9.446, 9.234, 12.736], [0.02, 1.34, 12.397], [4.825, 6.646, 9.187], [3.816, 1.556, 11.595], [5.559, 4.049, 9.14], [7.38, 3.234, 12.582], [0.974, 2.708, 16.218], [1.117, 7.121, 7.01], [6.816, 1.955, 11.863], [1.428, 1.684, 5.415], [7.371, 4.934, 5.168], [9.78, 4.975, 8.262], [0.992, 2.404, 11.622], [6.162, 5.963, 5.657], [6.855, 2.518, 6.02], [9.676, 9.382, 6.563], [8.59, 4.231, 7.436], [10.389, 1.69, 5.984], [5.475, 8.17, 9.22], [3.717, 4.89, 7.489], [0.492, 8.458, 6.318], [9.368, 0.195, 12.076], [9.321, 5.163, 9.813], [5.52, 2.455, 9.358], [0.076, 4.059, 15.973], [3.53, 9.247, 24.86], [1.815, 1.413, 17.434], [3.612, 5.752, 21.164], [3.717, 2.084, 17.509], [1.782, 2.846, 24.43], [1.782, 8.095, 24.427], [0.043, 4.382, 19.53], [7.033, 6.806, 24.796], [6.888, 2.985, 20.821], [3.531, 5.431, 23.329], [5.282, 8.094, 24.428], [8.944, 5.885, 19.095], [7.139, 5.664, 21.125], [3.078, 8.117, 14.558], [7.048, 8.24, 20.857], [0.035, 0.182, 23.329], [8.886, 8.456, 18.954], [9.304, 8.174, 16.078], [0.029, 3.997, 24.853], [5.28, 9.562, 23.04], [1.871, 1.767, 20.722], [5.162, 1.717, 20.793], [5.101, 7.176, 20.734], [10.117, 7.043, 17.638], [7.136, 4.469, 19.475], [0.938, 8.056, 18.702], [0.032, 6.808, 24.796], [3.533, 1.557, 24.802], [1.782, 4.311, 23.038], [7.125, 9.764, 19.464], [0.019, 9.729, 19.59], [8.784, 9.566, 23.036], [1.784, 1.584, 22.848], [8.785, 6.836, 22.842], [8.782, 2.844, 24.422], [0.032, 9.249, 24.854], [8.776, 1.926, 20.775], [7.029, 3.995, 24.849], [5.278, 1.583, 22.842], [7.033, 1.556, 24.793], [8.796, 7.124, 20.768], [1.823, 7.088, 20.712], [5.282, 6.834, 22.844], [3.625, 2.949, 20.428], [5.28, 2.845, 24.423], [8.781, 4.314, 23.035], [8.787, 1.586, 22.84], [0.031, 5.43, 23.328], [1.784, 6.833, 22.844], [7.032, 0.179, 23.327], [0.082, 2.948, 20.985], [3.532, 3.998, 24.855], [0.039, 8.264, 21.041], [7.031, 5.431, 23.327], [3.532, 0.18, 23.333], [10.418, 5.66, 21.2], [5.647, 0.85, 18.936], [5.773, 3.383, 18.351], [3.443, 8.214, 20.597], [0.089, 0.463, 21.234], [1.784, 9.559, 23.036], [8.783, 8.098, 24.424], [6.947, 0.424, 21.177], [3.531, 6.806, 24.799], [0.032, 1.556, 24.799], [5.279, 4.312, 23.033], [3.551, 0.55, 21.257], [7.032, 9.247, 24.853], [8.779, 3.317, 19.186], [0.714, 4.941, 14.783], [6.094, 1.638, 16.325], [6.291, 6.52, 13.619], [5.577, 8.467, 18.859], [1.311, 6.667, 13.699], [5.029, 5.504, 14.37], [1.478, 2.927, 18.867], [5.528, 7.298, 17.42], [3.474, 5.62, 13.526], [1.686, 0.393, 19.217], [2.499, 10.044, 16.626], [7.886, 7.659, 12.096], [9.042, 3.689, 15.748], [8.961, 9.905, 16.451], [8.767, 0.331, 14.996], [3.491, 4.49, 18.649], [4.906, 5.744, 16.187], [2.817, 8.314, 16.294], [10.397, 0.063, 17.341], [7.433, 9.981, 17.321], [8.818, 0.465, 19.426], [7.181, 6.915, 17.068], [1.651, 5.637, 19.341], [7.815, 0.714, 12.324], [1.204, 7.438, 16.134], [4.951, 8.52, 16.227], [0.115, 5.043, 17.333], [7.514, 2.494, 14.766], [5.469, 5.938, 19.022]]}, "structure_after_r2SCAN": {"cell_angstrom": [10.5, 10.5, 30.0], "elements": "O O O O O O O O O Si O O Si Si O Si Si Si O O O O O O O Si O O O O O Si O O O O O O O O O O Si Si Si O Si O O O Si O O O Si Si O O Si Si Si O Si O Si Si O O Si O Si Si O Hf O O Hf Hf Hf O O Hf Hf O O O O Hf O O O O Hf Hf Hf Hf Hf O O O O Hf Hf O O O Hf O Hf O O O Hf Hf O O Hf O O Hf O Hf O O O Hf Hf O O O O O O Hf O O O O O O O O O O O Nd W O W O O O Nd O W O Nd O W O O O O O O O O O Nd O", "tags": "01101110110101000101001000100111001000011100110111111101000100000100111121112212122111121122111111222112222212221121222222121221111122122212111111111111111111111111111111", "positions_angstrom": [[2.528, 2.356, 7.683], [2.374, 8.227, 10.864], [1.545, 10.12, 9.313], [9.384, 2.866, 5.41], [2.567, 2.505, 12.199], [0.288, 4.015, 11.819], [5.384, 5.374, 14.141], [5.701, 1.542, 8.068], [4.146, 2.129, 10.121], [1.444, 7.381, 9.819], [9.777, 0.232, 5.68], [1.216, 5.946, 10.467], [1.121, 2.605, 8.457], [5.16, 3.748, 17.72], [4.651, 5.591, 5.14], [5.046, 5.304, 8.294], [5.757, 1.38, 6.455], [10.435, 9.72, 9.423], [10.267, 6.33, 7.496], [9.604, 6.444, 12.101], [6.161, 8.542, 7.798], [0.676, 4.146, 8.3], [6.528, 8.279, 10.403], [8.3, 8.687, 6.128], [2.06, 7.514, 8.281], [2.782, 2.344, 6.064], [3.156, 0.11, 11.422], [6.246, 7.569, 5.355], [6.214, 5.723, 7.263], [3.267, 8.804, 17.552], [10.492, 8.15, 9.887], [10.297, 5.394, 11.115], [2.756, 3.814, 5.376], [6.211, 10.37, 5.981], [6.766, 2.023, 10.362], [10.495, 1.789, 7.615], [9.468, 9.701, 8.134], [2.093, 6.323, 5.971], [4.251, 1.66, 5.842], [4.222, 9.276, 9.354], [1.124, 2.246, 10.026], [9.6, 0.063, 10.496], [6.706, 8.83, 6.301], [8.045, 3.649, 5.996], [2.891, 9.633, 10.176], [5.217, 1.514, 12.418], [3.29, 5.213, 5.959], [9.793, 9.497, 12.846], [0.097, 1.522, 12.398], [4.816, 6.657, 9.178], [3.805, 1.598, 11.61], [5.569, 4.04, 9.13], [7.235, 3.264, 12.672], [0.648, 4.416, 16.284], [1.117, 7.121, 7.01], [6.788, 1.923, 11.988], [1.428, 1.684, 5.415], [7.371, 4.934, 5.168], [9.78, 4.975, 8.262], [1.038, 2.601, 11.614], [6.162, 5.963, 5.657], [6.855, 2.518, 6.02], [9.676, 9.382, 6.563], [8.59, 4.231, 7.436], [10.389, 1.69, 5.984], [5.466, 8.18, 9.215], [3.717, 4.89, 7.489], [0.492, 8.458, 6.318], [9.483, 0.397, 12.091], [9.318, 5.173, 9.803], [5.556, 2.445, 9.387], [-0.17, 5.802, 15.918], [3.34, 11.136, 24.888], [1.657, 3.209, 17.449], [3.402, 7.604, 21.174], [3.523, 3.932, 17.511], [1.591, 4.736, 24.457], [1.592, 9.985, 24.455], [-0.146, 6.19, 19.541], [6.843, 8.696, 24.824], [6.705, 4.853, 20.888], [3.34, 7.321, 23.357], [5.091, 9.984, 24.456], [8.773, 7.712, 19.14], [6.943, 7.53, 21.15], [2.764, 9.909, 14.49], [6.835, 10.095, 20.875], [-0.156, 2.071, 23.356], [8.7, 10.289, 19.008], [9.117, 9.933, 16.183], [-0.161, 5.886, 24.881], [5.09, 11.451, 23.068], [1.687, 3.614, 20.745], [4.984, 3.588, 20.818], [4.899, 9.014, 20.752], [9.99, 8.8, 17.674], [6.94, 6.309, 19.522], [0.76, 9.857, 18.776], [-0.158, 8.697, 24.824], [3.342, 3.446, 24.83], [1.592, 6.2, 23.066], [6.924, 11.599, 19.485], [-0.17, 11.561, 19.634], [8.593, 11.455, 23.064], [1.593, 3.474, 22.876], [8.594, 8.726, 22.87], [8.591, 4.734, 24.45], [-0.158, 11.138, 24.881], [8.584, 3.758, 20.799], [6.838, 5.884, 24.877], [5.088, 3.472, 22.87], [6.842, 3.445, 24.821], [8.611, 8.98, 20.791], [1.62, 8.915, 20.705], [5.091, 8.723, 22.872], [3.431, 4.814, 20.478], [5.089, 4.735, 24.451], [8.59, 6.203, 23.062], [8.597, 3.475, 22.868], [-0.16, 7.32, 23.355], [1.594, 8.722, 22.872], [6.841, 2.068, 23.355], [-0.105, 4.798, 21.012], [3.341, 5.887, 24.883], [-0.15, 10.124, 21.097], [6.84, 7.32, 23.355], [3.341, 2.069, 23.361], [10.248, 7.519, 21.215], [5.431, 2.664, 18.969], [5.544, 5.187, 18.462], [3.25, 10.049, 20.584], [-0.108, 2.324, 21.259], [1.594, 11.449, 23.064], [8.592, 9.987, 24.452], [6.758, 2.29, 21.198], [3.341, 8.695, 24.827], [-0.159, 3.445, 24.827], [5.089, 6.201, 23.061], [3.367, 2.423, 21.283], [6.842, 11.136, 24.881], [8.572, 5.143, 19.23], [0.67, 6.63, 14.817], [5.953, 3.474, 16.402], [6.356, 7.972, 13.632], [5.407, 10.262, 18.812], [1.238, 8.29, 13.632], [5.006, 7.064, 14.381], [1.314, 4.754, 18.884], [5.326, 9.042, 17.434], [3.459, 7.368, 13.588], [1.484, 2.235, 19.247], [2.329, 11.768, 16.672], [8.002, 8.089, 12.022], [8.82, 5.511, 15.466], [8.78, 11.664, 16.524], [8.576, 2.009, 15.013], [3.296, 6.28, 18.704], [4.869, 7.342, 16.171], [2.639, 10.051, 16.252], [10.22, 1.849, 17.38], [7.233, 11.779, 17.354], [8.625, 2.295, 19.448], [6.976, 8.64, 17.098], [1.437, 7.459, 19.3], [7.892, 0.709, 12.325], [1.032, 9.158, 16.189], [4.729, 10.187, 16.154], [-0.201, 6.766, 17.303], [7.301, 4.077, 14.736], [5.246, 7.734, 19.056]]}, "notes_on_the_results": {"known_limit": "Where our DFT code holds a lanthanide's 4f shell in the core, it uses pslibrary's PAW files with an added f projector. That projector was set by agreement with VASP, so a repeat in VASP isn't wholly independent. "}, "run_times": ["melt and quench of 2 cells with the learned potential PET-MAD, 64 runs (170 atoms): 2,180 to 5,684 s each on 4 vCPUs (AMD EPYC, Intel Xeon).", "r²SCAN relaxation in our DFT code, 128 runs (170 atoms): 143 to 1,262 s each on 16 vCPUs (AMD EPYC, Intel Xeon).", "HSE06 single point in our DFT code, 4 runs (170 atoms): 430 to 771 s each on 16 vCPUs (AMD EPYC, Intel Xeon)."]}